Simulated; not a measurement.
{"material": "amorphous B₇₀Na₃₀ oxide", "nominal_atomic_percent": {"B": 31.82, "Na": 13.64, "O": 54.55}, "how_its_cells_were_made": "The learned potential PET-MAD-S 1.6 cooled 6 melts of about 100 atoms (starting temperature 2400 to 2700 K) at 66 to 75 K/ps, with its pressure corrected to DFT's, to 45% of their starting temperature, and then to 300 K in a few ps. VASP, in r²SCAN+rVV10 without spin, then relaxed each glass's atoms and volume at 0 K. Springs kept the hot anions from pairing. So fast a quench leaves more disorder than a real glass has, and the composition may really crystallise or unmix.", "cell": "Number 4 of 6. One cell's values scatter about the glass's.", "atoms_in_the_cell": {"B": 32, "Na": 14, "O": 55}, "structure": {"method": "A learned potential's quench, last relaxed in r²SCAN+rVV10 by our DFT code.", "cubic_cell_side_angstrom": 10.454, "positions_angstrom": {"B": [[4.1, 2.19, 5.94], [7.05, 4.32, 8.23], [5.07, 0.05, 6.33], [2.85, 4.03, 9.46], [1.58, 7.98, 8.19], [10.34, 1.53, 8.31], [4.05, 0.15, 1.2], [0.51, 3.16, 9.37], [5.98, 9.78, 10.3], [3.86, 9.7, 9.4], [4.58, 3.71, 3.99], [4.42, 6.04, 0.88], [7.0, 9.92, 4.66], [0.47, 8.35, 2.72], [7.18, 0.71, 2.52], [10.31, 4.76, 3.02], [7.28, 7.74, 3.37], [10.13, 4.01, 5.43], [9.19, 8.98, 4.15], [0.59, 9.92, 7.3], [2.92, 7.34, 10.05], [8.05, 2.6, 1.38], [9.1, 3.5, 7.01], [2.26, 7.12, 3.95], [9.48, 3.81, 0.99], [6.69, 6.56, 7.82], [7.56, 9.09, 1.29], [2.3, 4.71, 3.64], [2.86, 9.41, 7.02], [5.75, 5.7, 3.07], [4.96, 5.24, 8.93], [1.7, 2.54, 5.15]], "Na": [[4.94, 7.55, 5.86], [8.41, 6.22, 5.49], [0.8, 6.26, 0.9], [9.73, 1.27, 4.0], [5.51, 3.16, 0.34], [1.07, 10.04, 0.04], [7.03, 2.18, 5.66], [3.05, 1.71, 8.63], [7.61, 6.0, 0.41], [2.21, 2.34, 1.96], [2.31, 10.21, 4.21], [7.76, 9.43, 7.63], [4.62, 8.68, 2.76], [1.9, 5.24, 7.0]], "O": [[5.32, 9.93, 9.13], [7.73, 3.42, 7.46], [3.38, 0.17, 10.45], [4.82, 1.36, 6.78], [3.1, 8.09, 4.17], [0.45, 8.79, 8.11], [4.89, 2.92, 5.06], [8.0, 3.68, 0.53], [4.06, 9.6, 6.21], [6.35, 10.25, 5.95], [7.13, 7.45, 6.96], [3.56, 0.44, 2.37], [8.46, 9.87, 4.9], [3.57, 4.97, 8.73], [10.45, 9.29, 3.72], [9.35, 2.51, 1.82], [10.07, 0.45, 7.52], [1.05, 7.19, 3.26], [8.66, 7.76, 3.81], [9.9, 2.82, 8.15], [4.86, 6.25, 2.18], [6.77, 0.7, 3.8], [7.26, 9.28, 10.38], [5.34, 6.35, 8.08], [6.47, 8.74, 4.03], [8.0, 10.16, 2.03], [0.0, 3.84, 10.45], [1.62, 10.07, 6.46], [2.52, 7.95, 7.21], [0.68, 1.61, 9.42], [2.78, 2.26, 6.06], [3.8, 8.33, 9.94], [1.72, 7.24, 9.35], [9.58, 4.98, 1.86], [9.73, 4.75, 6.65], [1.39, 1.75, 4.16], [5.64, 4.38, 3.45], [5.28, 5.56, 10.42], [3.27, 3.31, 0.03], [9.3, 2.81, 5.74], [5.4, 10.1, 1.07], [1.63, 3.79, 8.79], [7.28, 7.89, 1.85], [7.57, 5.6, 8.44], [9.71, 4.69, 4.21], [1.11, 3.75, 5.47], [1.22, 4.52, 2.81], [3.12, 6.41, 0.6], [3.31, 3.77, 3.49], [6.97, 1.85, 1.73], [2.58, 5.8, 4.4], [3.0, 9.99, 8.32], [0.37, 8.53, 1.43], [6.73, 6.41, 3.66], [5.78, 4.04, 8.64]]}}, "density": {"method": "The volume that VASP's r²SCAN+rVV10 gave after the learned potential's quench.", "known_error": "It was 4% from the measured density (root mean square) in 45 oxide glasses and dense films.", "g_per_cm3": 2.25}, "thermal_conductivity": {"method": "Calculated by the harmonic theory of Allen and Feldman, in r²SCAN+rVV10 without spin, by our plane-wave PAW DFT code. That relaxed the cell's atoms again at its volume, to 0.003 eV/Å, and found its force constants by perturbation theory, at 500 eV and Γ. They were interpolated to 4×4×4 wavevectors, with the long-ranged forces of the Born charges. A mode's diffusivity sums its couplings to the others by the heat flux, and we gave that sum's delta function a Gaussian's standard deviation of 1.8 meV, which is four spacings of the lower half of the modes. The modes have Bose–Einstein statistics, and the structure is frozen at every temperature. Anharmonicity, the long free paths of sound waves, any electrons' heat and a film's interfaces are left out.", "known_error": "It usually reads low, and it failed its check on films. For about 55 bulk oxide glasses at room temperature, it gave a median 0.8 of the measured value, and 0.65 to 1.1 for eight in ten. About a quarter of those were measured as diffusivities, which we multiplied by our own heat capacities. For 19 oxide and nitride films the median was 0.8 too, but that range was 0.5 to 1.6, and it predicted the changes between one laboratory's films no better than assuming none. In–Zn and In–Ga–Zn oxides read 0.45 to 0.75, and no oxide of Hf or Zr could be checked. Other temperatures are nearly unchecked, and the cold values can be much lower still, as Si₃N₄'s was at 100 K.", "at_300_k_w_per_m_k": 0.624, "along_x_y_and_z_at_300_k_w_per_m_k": [0.666, 0.593, 0.613], "by_temperature_w_per_m_k": {"100 K": 0.332, "150 K": 0.431, "200 K": 0.508, "250 K": 0.571, "300 K": 0.624, "400 K": 0.708, "500 K": 0.768, "600 K": 0.811}}, "dielectric_response": {"method": "Perturbation theory in r²SCAN+rVV10 by our DFT code, on a shifted 2×2×2 mesh, with the ions' part from the harmonic modes at Γ. One soft mode can dominate that part in a cell.", "known_error": "These weren't themselves checked against measurements. In 356 oxide cells both constants were a median 2% above those of a method in VASP, whose static constant erred by about 25% against measured oxides. That one was 1.6 to 1.8 times too high for five of nine films with much La or Zr, and only 0.4 to 0.6 of the four highest measured constants, those of Nb₂O₅, SrTa₂O₆, LaLuO₃ and a bismuth borate.", "electronic_dielectric_constant": 2.27, "static_dielectric_constant": 6.98, "mean_born_charges_e": {"B": 2.12, "Na": 1.09, "O": -1.51}}, "run_times": ["r²SCAN+rVV10 relaxation, perturbation theory with a field and Allen–Feldman sums in our DFT code (101 atoms): 340 s on 16 vCPUs (AMD EPYC)."]}